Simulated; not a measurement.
{"material": "amorphous Zn₅₃Hf₁₇Sn₁₆In₁₄ oxide", "nominal_atomic_percent": {"Hf": 7.08, "In": 5.83, "O": 58.33, "Sn": 6.67, "Zn": 22.08}, "how_its_cells_were_made": "The learned potential PET-MAD-S 1.6 cooled 6 melts of about 101 atoms (starting temperature 2700 to 2900 K) at 59 to 63 K/ps, with its pressure corrected to DFT's, to 45% of their starting temperature, and then to 300 K in a few ps. VASP, in r²SCAN+rVV10 without spin, then relaxed each glass's atoms and volume at 0 K. Springs kept the hot anions from pairing. So fast a quench leaves more disorder than a real glass has, and the composition may really crystallise or unmix.", "cell": "Number 1 of 6. One cell's values scatter about the glass's.", "atoms_in_the_cell": {"Hf": 7, "In": 6, "O": 59, "Sn": 7, "Zn": 22}, "structure": {"method": "A learned potential's quench, last relaxed in r²SCAN+rVV10 by our DFT code.", "cubic_cell_side_angstrom": 10.799, "positions_angstrom": {"Hf": [[6.01, 9.65, 5.15], [4.73, 7.55, 0.74], [9.8, 9.61, 9.07], [4.46, 3.67, 1.27], [6.38, 7.67, 8.32], [6.52, 0.03, 8.22], [1.86, 7.71, 3.2]], "In": [[7.36, 9.69, 0.42], [1.52, 4.28, 7.5], [7.22, 4.16, 3.8], [1.05, 1.85, 4.41], [10.29, 7.07, 0.45], [2.61, 5.95, 9.87]], "O": [[4.91, 4.41, 3.07], [2.5, 9.79, 2.76], [6.15, 2.42, 4.58], [10.76, 2.56, 0.53], [9.91, 6.09, 5.89], [2.97, 2.54, 3.82], [2.63, 3.17, 0.81], [3.16, 7.89, 10.38], [1.88, 2.23, 8.44], [8.04, 6.72, 7.6], [6.22, 7.1, 10.22], [1.14, 3.93, 5.5], [1.29, 8.58, 4.94], [7.22, 0.75, 10.05], [8.81, 5.56, 3.27], [4.16, 8.78, 5.7], [9.07, 8.51, 4.28], [6.39, 6.41, 2.07], [7.8, 10.79, 2.06], [1.92, 6.46, 7.67], [5.24, 0.37, 6.52], [7.02, 9.12, 6.78], [8.94, 5.63, 10.66], [0.28, 8.18, 9.59], [7.84, 2.68, 2.49], [5.04, 6.53, 7.47], [4.05, 5.55, 0.59], [0.06, 3.35, 3.16], [6.32, 8.02, 4.02], [6.14, 3.89, 0.07], [10.52, 0.61, 8.72], [5.18, 9.34, 8.66], [2.16, 0.09, 0.28], [2.59, 0.68, 5.71], [3.35, 6.14, 4.83], [0.83, 5.39, 0.05], [8.73, 3.64, 5.4], [6.35, 5.5, 5.12], [10.64, 0.55, 3.02], [1.05, 5.82, 3.17], [10.67, 0.98, 5.94], [5.33, 9.45, 1.03], [8.8, 2.81, 9.62], [4.05, 3.38, 6.32], [0.61, 8.2, 1.77], [2.03, 9.67, 7.95], [7.93, 1.27, 7.43], [4.9, 0.15, 3.88], [10.26, 4.02, 7.96], [10.1, 8.99, 7.08], [7.54, 0.18, 4.59], [3.26, 4.47, 8.65], [5.0, 1.64, 1.6], [6.98, 4.07, 7.83], [9.83, 10.25, 0.22], [8.52, 8.09, 1.27], [5.3, 1.74, 8.75], [3.81, 7.42, 2.6], [7.83, 9.22, 9.18]], "Sn": [[8.67, 4.91, 7.05], [7.99, 7.37, 3.0], [6.47, 1.19, 2.88], [5.06, 6.35, 3.77], [4.3, 1.73, 5.18], [10.48, 4.93, 4.36], [6.87, 2.75, 9.44]], "Zn": [[2.95, 4.3, 4.62], [10.78, 9.89, 5.47], [3.77, 2.67, 8.29], [3.82, 9.84, 7.37], [1.68, 1.89, 10.44], [2.09, 9.38, 9.9], [1.34, 0.67, 7.41], [2.9, 9.88, 4.62], [8.79, 7.87, 6.15], [7.13, 5.59, 0.32], [9.67, 2.16, 2.17], [9.06, 10.31, 3.46], [0.73, 10.23, 1.58], [0.9, 7.99, 7.47], [5.41, 4.75, 6.78], [7.82, 1.82, 5.63], [10.08, 4.17, 10.19], [3.44, 7.05, 6.55], [9.7, 2.06, 7.74], [9.48, 1.25, 10.51], [3.82, 10.74, 1.58], [1.14, 4.14, 1.62]]}}, "density": {"method": "The volume that VASP's r²SCAN+rVV10 gave after the learned potential's quench.", "known_error": "It was 4% from the measured density (root mean square) in 45 oxide glasses and dense films.", "g_per_cm3": 6.79}, "thermal_conductivity": {"method": "Calculated by the harmonic theory of Allen and Feldman, in r²SCAN+rVV10 without spin, by our plane-wave PAW DFT code. That relaxed the cell's atoms again at its volume, to 0.003 eV/Å, and found its force constants by perturbation theory, at 500 eV and Γ. They were interpolated to 4×4×4 wavevectors, with the long-ranged forces of the Born charges. A mode's diffusivity sums its couplings to the others by the heat flux, and we gave that sum's delta function a Gaussian's standard deviation of 0.94 meV, which is four spacings of the lower half of the modes. The modes have Bose–Einstein statistics, and the structure is frozen at every temperature. Anharmonicity, the long free paths of sound waves, any electrons' heat and a film's interfaces are left out.", "known_error": "It usually reads low, and it failed its check on films. For about 55 bulk oxide glasses at room temperature, it gave a median 0.8 of the measured value, and 0.65 to 1.1 for eight in ten. About a quarter of those were measured as diffusivities, which we multiplied by our own heat capacities. For 19 oxide and nitride films the median was 0.8 too, but that range was 0.5 to 1.6, and it predicted the changes between one laboratory's films no better than assuming none. In–Zn and In–Ga–Zn oxides read 0.45 to 0.75, and no oxide of Hf or Zr could be checked. Other temperatures are nearly unchecked, and the cold values can be much lower still, as Si₃N₄'s was at 100 K.", "at_300_k_w_per_m_k": 0.77, "along_x_y_and_z_at_300_k_w_per_m_k": [0.775, 0.822, 0.712], "by_temperature_w_per_m_k": {"100 K": 0.443, "150 K": 0.575, "200 K": 0.665, "250 K": 0.727, "300 K": 0.77, "400 K": 0.822, "500 K": 0.85, "600 K": 0.866}}, "dielectric_response": {"method": "Perturbation theory in r²SCAN+rVV10 by our DFT code, on a shifted 2×2×2 mesh, with the ions' part from the harmonic modes at Γ. One soft mode can dominate that part in a cell.", "known_error": "These weren't themselves checked against measurements. In 356 oxide cells both constants were a median 2% above those of a method in VASP, whose static constant erred by about 25% against measured oxides. That one was 1.6 to 1.8 times too high for five of nine films with much La or Zr, and only 0.4 to 0.6 of the four highest measured constants, those of Nb₂O₅, SrTa₂O₆, LaLuO₃ and a bismuth borate.", "electronic_dielectric_constant": 4.24, "static_dielectric_constant": 17.2, "mean_born_charges_e": {"Hf": 4.81, "In": 3.27, "O": -2.18, "Sn": 3.94, "Zn": 2.18}}, "run_times": ["r²SCAN+rVV10 relaxation, perturbation theory with a field and Allen–Feldman sums in our DFT code (101 atoms): 476 s on 16 vCPUs (AMD EPYC)."]}